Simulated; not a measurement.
{"property": "capture of carriers at a defect's level", "host": "Hf₀.₅Zr₀.₅O₂ in hafnia's polar orthorhombic form, with Hf and Zr in alternate (001) planes", "formula": "HfZrO4", "space_group": "Pc", "defect": "Ga on a site of Hf next to Si on a site of Hf", "symbol": "Ga_Hf–Si_Hf", "level": "(-2/-3)", "series": ["Capture at the levels of Ga_Hf–Si_Hf in Hf₀.₅Zr₀.₅O₂ in hafnia's polar orthorhombic form, with Hf and Zr in alternate (001) planes", "Capture at the (-2/-3) level of Ga_Hf in Hf₀.₅Zr₀.₅O₂ in hafnia's polar orthorhombic form, with Hf and Zr in alternate (001) planes, alone and with a neighbouring defect", "Capture at the (-2/-3) level of Si_Hf in Hf₀.₅Zr₀.₅O₂ in hafnia's polar orthorhombic form, with Hf and Zr in alternate (001) planes, alone and with a neighbouring defect"], "method": "Every value is calculated by DFT, and not measured, in our plane-wave PAW DFT code. Each is under its method's name: the screened hybrid HSE06; DD-r²SCAN, which is r²SCAN with a share of 1/ε∞ = 0.205 of unscreened exact exchange; the middle-range hybrid HISS; or plain r²SCAN, whose gap is too narrow. The cell has 144 sites, on r²SCAN's lattice, with one mean-value k-point and smooth cutoffs centred on 510 eV (HSE06 and HISS) and 540 eV (DD-r²SCAN and r²SCAN). Each charge's start came from a search of many sites, shapes and spins in r²SCAN and HSE06, on an earlier build. HSE06 relaxed those starts. To find two states that a downhill path joins, one charge's structure is then given the other charge and relaxed. Each method relaxed both states at those spins, and followed each along the line through the minima, with closed shells kept unpolarised. Lower electronic states were searched for at both minima's structures, and not at the other points. The points take a looser SCF tolerance than the default, which moved a test's energy by under 0.2 meV. Where the carrier leaves its orbital on the defect, the difference of the two curves is extended as a straight line. Levels have Kumagai and Oba's correction (Phys. Rev. B 89, 195205), and count from that method's own band edges. The ions beyond the cell are added, as a second vibration that a point charge displaces, to the relaxation energies, Huang–Rhys factors, light, barriers and cross-sections. Cross-sections follow Alkauskas, Yan and Van de Walle (Phys. Rev. B 90, 075202), on each method's anharmonic curves. All take HSE06's electron–phonon coupling with the bands within 26 meV of the edge, uncorrected for the cell's charge, and a point charge's Sommerfeld factor at HSE06's harmonic mean mass. That analysis is by our own code. There is no spin–orbit coupling, dispersion term, vibrational entropy or narrowing of the gap by vibrations.", "lab_check": {"result": "This kind missed most of the marks that were set before it was compared with measurements. Only its levels passed. The figures are HSE06's, mostly for Si, Ge and GaN, and no gate oxide or silicon nitride was checked.", "levels": "Passed in HSE06 and DD-r²SCAN, and missed in the other two. 55 of 57 were found, and missed by 0.13 eV on average (10% of the gap), and by up to 0.67. DD-r²SCAN's missed by 0.13, HISS's by 0.18 and r²SCAN's by 0.28. Differences within a host missed by 0.14 eV, which is 90% of their mean size, though those over 0.2 eV had the right sign in 93% of pairs. The only three in oxides (Ga₂O₃ and ZnO) were all about 0.4 eV too shallow (34 to 71% of their depth). HSE06's gaps of GaN and AlN are 8% too narrow, and the other hybrids' 5 to 16% too wide. Oxides' gaps may be further off.", "relaxation_energies": "Missed. 20 were too large by 0.17 eV on average (53% of the measured mean), as an offset and not a factor, and the other hybrids' were larger still. In GaN about 0.07 eV of that comes from how the measured ones are defined. Changes within a host were good to 28%, and those over 0.1 eV had the right sign in 96% of pairs. Ten phonon energies were 37% too low, largely as they leave out the ions beyond the cell.", "light": "Missed. All 16 energies were too low, by 0.45 eV on average (17%; DD-r²SCAN's missed by 12% and HISS's by 11%) and by up to 1.3 in ZnO, though changes over 0.2 eV within a host all had the right sign. Ten widths in GaN were within 11% on average, but their order was unreliable.", "cross_sections": "Missed badly. 30 of 44 got a value. The 16 that release under three times their relaxation energy were off by a median factor of 10, and by up to 10⁵. The other 14 were off by a median factor of about 6,000, and by up to 10¹⁰ or more, nearly all too low, as were all 7 at attractive centres.", "barriers": "Missed. The cross-sections' own had a value for only 11, which missed by 0.02 eV on average, or as much as their size. Of the 16 classical barriers on the curves, 8 were under 0.1 eV, and the rest were 0.12 to 2.3 eV. So a high barrier or a small cross-section here doesn't show that the real capture is slow."}, "known_error": "A random sample, of 69 levels of 25 defects, was repeated in HSE06 in a cell about twice as large, at one k-point. In gaps over 2 eV the levels moved by 0.3% of the gap on average, the relaxation energies by 1.5% of their mean and the barriers by 5% of theirs. In narrower gaps those were 1.3%, 7% and 27%, the last mostly in a few cases. Cross-sections typically moved under twofold, but at worst by over 10⁵ (in Ge). By the later, fuller set of those repeats, about one in nine distances between the minima, and one in seven Huang–Rhys factors, moved by 10% or more. Searching 26 crossings in all coordinates changed their barriers by about 20% of their mean, and lowered 5 by over 0.1 eV. In a small cell, VASP's HSE06 repeated 172 sums of the two relaxation energies to 0.3% of their mean in the wider gaps, and to 0.5% in the narrower. In one more it ended in another electronic state, and was 55% higher. A barrier that rests on an extended curve is rough. Searching 61 defects again, with three times the random moves, found a lower state at 7 of their 183 stable charges (4%).", "definitions": "Q is the mass-weighted distance along the straight line from the higher charge's minimum (x = 0) to the lower's (x = 1). A charge's relaxation energy is its energy at the other's structure above its own minimum. Its phonon energy is from the cell's curvature along Q about that minimum, and its Huang–Rhys factor counts the phonons in its relaxation. A barrier on the curves is the least classical energy at which the two states meet, with the carrier at its band's edge. Tunnelling or a crossing off the line can make a real activation energy far lower, and a repulsive centre's field adds to it. Marcus's is (released − λ)²/4λ, for the mean relaxation energy λ, where the two are within twofold. A capture is inverted if it releases more than the final charge's relaxation energy. Light's energies are vertical ones, between the level and that band's edge. They're given where they lie in the gap and both charges keep the carrier on the defect, and don't show that it glows. A width is at half height, for a Gaussian. It takes one vibration along the line for all those in the cell, and so is narrower than they would give wherever soft and stiff ones both take part. A cross-section is for direct capture by many phonons alone, into one final structure, and is the coefficient over √(3kT/m), with the density-of-states mass. It leaves out capture through excited or hydrogen-like states, other vibrations, Auger capture and light, so a real one can be far larger. The carrier is taken to be in its band, though many oxides trap holes by themselves. A host's atom between the sites, with an empty site beside it, has sometimes just swung aside by about 1 Å, with its bonds whole. A small v is a vacancy.", "notes_with_values_in_HSE06_unless_they_name_another_method": ["In this host HSE06 traps a hole with no defect, about 0.35 eV from its band's edge. So a defect binds one only by as much as its level is deeper than that.", "Some of these results are doubtful; see the notes after them."], "band_gap_eV": {"HSE06": 5.62, "DD-r²SCAN": 6.33, "HISS": 6.49, "r²SCAN": 4.47}, "level_above_valence_band_eV": {"HSE06": 4.97, "DD-r²SCAN": 5.48, "HISS": 5.74, "r²SCAN": 4.28}, "distance_between_the_minima_u½Å": {"HSE06": 5.14, "DD-r²SCAN": 5.33, "HISS": 5.38, "r²SCAN": 4.83}, "longest_move_of_an_atom_Å": {"HSE06": 0.39, "DD-r²SCAN": 0.41, "HISS": 0.42, "r²SCAN": 0.4}, "part_of_each_relaxation_energy_from_ions_beyond_the_cell_eV": 0.29, "states": [{"charge": -2, "net_spin_μB": 1, "structure_in_HSE06": "One Ga lies on a 7-fold site of Hf, with 6 O at 1.96 to 2.10 Å. One Si lies 0.78 Å from a 7-fold site of Hf, with 3 O at 1.66 to 1.68 Å. Those two atoms are 3.18 Å apart.", "relaxation_energy_eV": {"HSE06": 2.04, "DD-r²SCAN": 2.15, "HISS": 2.27, "r²SCAN": 1.88}, "phonon_energy_meV": {"HSE06": 27, "DD-r²SCAN": 27, "HISS": 27, "r²SCAN": 27}, "Huang_Rhys_factor": {"HSE06": 69.0, "DD-r²SCAN": 73.0, "HISS": 76.0, "r²SCAN": 63.0}}, {"charge": -3, "net_spin_μB": 0, "structure_in_HSE06": "One Ga lies 0.34 Å from a 7-fold site of Hf, with 6 O at 1.87 to 2.06 Å. One Si lies 0.88 Å from a 7-fold site of Hf, with 3 O at 1.68 to 1.72 Å and 1 Zr at 2.80 Å. Those two atoms are 3.20 Å apart.", "relaxation_energy_eV": {"HSE06": 1.14, "DD-r²SCAN": 1.25, "HISS": 1.36, "r²SCAN": 0.92}, "phonon_energy_meV": {"HSE06": 26, "DD-r²SCAN": 27, "HISS": 28, "r²SCAN": 24}, "Huang_Rhys_factor": {"HSE06": 37.0, "DD-r²SCAN": 40.0, "HISS": 43.0, "r²SCAN": 30.0}}], "electron_capture": {"reaction": "Ga_Hf–Si_Hf(-2) + e⁻ → Ga_Hf–Si_Hf(-3)", "centre": "repulsive", "energy_released_eV": {"HSE06": 0.65, "DD-r²SCAN": 0.85, "HISS": 0.76, "r²SCAN": 0.19}, "barrier_on_the_curves_eV": {"DD-r²SCAN": 0.08}, "Marcus's_barrier_eV": {"HSE06": 0.14, "DD-r²SCAN": 0.11, "HISS": 0.15}, "absorbed_light_that_frees_the_carrier_eV": {"HSE06": 2.69, "DD-r²SCAN": 3.01, "HISS": 3.03, "r²SCAN": 2.07}, "direct_multiphonon_cross_section_at_300_K_cm²": {"HSE06": 9e-20, "DD-r²SCAN": 4.4e-19, "HISS": 2.2e-20, "r²SCAN": 1.4e-22}, "its_range_among_the_hybrids_in_decades": 1.3, "in_HSE06": {"coupling_eV_per_u½Å": 0.011, "coupling_taken_at": "Ga_Hf–Si_Hf(-3)", "Sommerfeld_factor_at_300_K": 0.0004, "coefficient_at_300_K_cm³_per_s": 7.8e-13, "cross_section_cm²": {"150 K": 1.4e-21, "450 K": 6.6e-19}, "its_activation_energy_near_300_K_eV": 0.14}}, "hole_capture": {"reaction": "Ga_Hf–Si_Hf(-3) + h⁺ → Ga_Hf–Si_Hf(-2)", "centre": "attractive", "energy_released_eV": {"HSE06": 4.97, "DD-r²SCAN": 5.48, "HISS": 5.74, "r²SCAN": 4.28}, "barrier_on_the_curves_eV": {"DD-r²SCAN": "over 2.5", "HISS": "over 2.5"}, "Marcus's_barrier_eV": {"HSE06": 1.79, "DD-r²SCAN": 2.09, "HISS": 2.11}, "emitted_light_eV": {"HSE06": 2.93, "DD-r²SCAN": 3.32, "HISS": 3.47, "r²SCAN": 2.39}, "its_width_at_0_K_eV": {"HSE06": 0.57, "DD-r²SCAN": 0.58, "HISS": 0.59, "r²SCAN": 0.57}, "doubts_on_the_cross_section": "An attractive centre often captures much faster through its hydrogen-like states.", "direct_multiphonon_cross_section_at_300_K_cm²": {"HSE06": "under 1e-24", "DD-r²SCAN": "under 1e-24", "HISS": "under 1e-24", "r²SCAN": "under 1e-24"}, "in_HSE06": {"coupling_eV_per_u½Å": 0.0097, "coupling_taken_at": "Ga_Hf–Si_Hf(-3)", "Sommerfeld_factor_at_300_K": 27.0}}, "agreement_between_methods": {"the_level_lies": {"in the gap's upper half": "HSE06, DD-r²SCAN, HISS and r²SCAN"}, "the_lower_barrier_on_the_curves_is": {"the electron's": "HSE06, DD-r²SCAN, HISS and r²SCAN"}, "the_electron's_capture_is": {"not inverted": "HSE06, DD-r²SCAN, HISS and r²SCAN"}, "the_hole's_capture_is": {"inverted": "HSE06, DD-r²SCAN, HISS and r²SCAN"}, "range_of_λ_among_the_hybrids_as_percent_of_its_mean": 13}, "atoms_in_HSE06": {"orbital_that_takes_the_carrier": "By Löwdin's projections at x = 0.5 and one k-point, which can make like atoms differ, it has 54% on Si1 (mostly p) and 8% on Zr1 (mostly d), and 3% on the half of the atoms that is furthest from the defect.", "bonds_and_near_distances_that_change_most_Å_from_-2_to_-3": ["Zr1–Si1 3.347 → 2.797", "O12–Zr1 2.272 → 2.695", "O3–Ga1 1.998 → 1.867", "O11–Zr1 2.055 → 2.164", "O8–Ga1 2.102 → 2.001", "Zr1–O3 2.297 → 2.211"], "columns": "atom | place at x = 0, in Å from the defect's middle | move to x = 1, in Å | moments at x = 0 and 1, in μB | Bader charges likewise", "nearest_atoms": ["Ga1 | 1.26 -0.97 0.06 | 0.05 -0.12 0.04 | 0.01 0.00 | 2.04 2.04", "Si1 | -1.26 0.97 -0.06 | 0.11 -0.05 -0.22 | 0.56 0.00 | 2.52 2.00", "O1 | -2.35 -0.10 -0.71 | -0.01 -0.06 -0.02 | 0.07 0.00 | -1.56 -1.55", "O2 | -1.03 0.61 1.56 | 0.04 0.01 -0.14 | 0.05 0.00 | -1.54 -1.53", "O3 | 0.18 0.49 -0.78 | 0.06 -0.38 -0.07 | 0.05 0.00 | -1.54 -1.53", "O4 | 1.61 0.01 1.72 | 0.01 -0.01 0.01 | 0.00 0.00 | -1.36 -1.37", "O5 | 2.82 0.00 -0.80 | 0.07 -0.05 0.04 | 0.00 0.00 | -1.36 -1.36", "O6 | -0.22 -2.00 1.02 | 0.01 -0.06 0.02 | 0.00 0.00 | -1.37 -1.37", "O7 | 2.03 -2.31 -1.32 | 0.03 -0.06 0.00 | 0.00 0.00 | -1.38 -1.39", "O8 | 2.37 -2.36 1.18 | 0.01 -0.02 0.01 | 0.00 0.00 | -1.37 -1.38", "O9 | -0.23 3.09 1.23 | 0.01 0.06 -0.01 | 0.03 0.00 | -1.34 -1.34", "O10 | -0.32 3.18 -1.49 | 0.13 0.34 -0.11 | 0.04 0.00 | -1.36 -1.35", "Zr1 | 0.74 1.71 -2.64 | -0.23 -0.05 0.23 | 0.01 0.00 | 2.75 2.61", "O11 | 1.61 0.02 -3.41 | -0.01 0.06 0.02 | 0.00 0.00 | -1.38 -1.38", "O12 | 2.34 2.69 -3.92 | 0.06 0.08 -0.04 | 0.00 0.00 | -1.39 -1.37"]}, "curves_in_HSE06": {"columns": "x | Q in u½Å | the cell's energy in eV above its own minimum, of Ga_Hf–Si_Hf(-2) | of Ga_Hf–Si_Hf(-3). Brackets mark a point that the curve leaves out, as one charge's electrons are changing their state there or before it, and a dash one that wasn't obtained.", "points": ["-0.94 | -4.82 | 2.637 | (3.952)", "-0.71 | -3.68 | 1.427 | (2.721)", "-0.49 | -2.51 | 0.624 | 1.847", "-0.26 | -1.36 | 0.170 | 1.266", "0.00 | 0.00 | 0.000 | 0.855", "0.25 | 1.29 | 0.131 | 0.596", "0.50 | 2.57 | 0.485 | 0.342", "0.75 | 3.86 | 1.024 | 0.107", "1.00 | 5.14 | 1.759 | 0.000", "1.30 | 6.69 | 2.994 | 0.228", "1.48 | 7.60 | 3.941 | 0.628", "1.68 | 8.66 | 5.316 | 1.429", "1.89 | 9.70 | (6.961) | 2.633"]}, "host_crystal": {"primitive_cell_Å": ["0.0000 5.0511 0.0000", "-0.0077 0.0000 5.0781", "5.2654 0.0000 -0.0080"], "supercell_matrix": [[-2, 1, -1], [1, -2, -1], [-1, -2, 1]], "nearest_image_Å": 12.5, "means_over_directions_in_r²SCAN": {"optical_permittivity": 4.88, "static_permittivity": 23.6, "mean_longitudinal_optical_phonon_meV": 83}, "masses_of_one_band_and_valley_in_HSE06": {"electron": {"density_of_states": 1.8, "harmonic_mean": 1.8}, "hole": {"density_of_states": 2.5, "harmonic_mean": 1.7}}}, "notes_on_the_results": {"notes_with_values_in_HSE06_unless_they_name_another_method": ["Ga_Hf–Si_Hf(-2) is never the lowest charge (a negative U), by at least 0.18 eV: -1 and -3 are equal at 5.15 eV from the valence band's edge.", "At the other charge's structure Ga_Hf–Si_Hf(-3) has a lower electronic state than the one whose values are given: by 0.09 eV in DD-r²SCAN (net spin 0 μB) and 0.12 eV in r²SCAN (net spin 0 μB)."]}, "run_times": ["HSE06 relaxation and search for lower electronic states in our DFT code, 3 runs (144 atoms): 30 to 40 s each on one H100.", "HSE06 in our DFT code: both charges' relaxations, the points of both curves, and the searches for lower electronic states (144 atoms): 212 s on one H100.", "HSE06 relaxation of the perfect supercell, and band edges in the primitive cell, in our DFT code (144 atoms): 24 s on one H200.", "HSE06 electron–phonon couplings with the band edges in our DFT code (144 atoms): 64 s on one H100.", "DD-r²SCAN in our DFT code: both charges' relaxations, the points of both curves, and the searches for lower electronic states (144 atoms): 334 s on one H100.", "DD-r²SCAN relaxation of the perfect supercell, and band edges in the primitive cell, in our DFT code (144 atoms): 24 s on one H200.", "HISS in our DFT code: both charges' relaxations, the points of both curves, and the searches for lower electronic states (144 atoms): 363 s on one H100.", "HISS relaxation of the perfect supercell, and band edges in the primitive cell, in our DFT code (144 atoms): 34 s on one H200.", "r²SCAN in our DFT code: both charges' relaxations, the points of both curves, and the searches for lower electronic states (144 atoms): 1,125 s on 32 vCPUs (Intel Xeon 6975P-C).", "r²SCAN relaxation of the perfect supercell, and band edges in the primitive cell, in our DFT code (144 atoms): 17 s on 32 vCPUs (AMD EPYC)."]}